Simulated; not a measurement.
{"formula": "Mg3SeS2", "space_group": "Immm", "property": "point defect", "of": {"defect": "F on Se's site"}, "method": {"name": "DD-RSH-CAM supercell at one k-point, with the atoms held where r²SCAN left them after a search in PBEsol, and corrected for its size", "program": "VASP 6.6.1, with our DFT code for the band gap and the permittivities, and pydefect 0.10.1 for the correction", "known_error": "Seventeen donors' levels were 0.19 eV from measured ones on average, but the six deeper than 0.1 eV were 0.4 off and the worst 1.7."}, "notes": ["Charges from +1 to −1 were calculated, in a supercell of 54 atoms whose images lie 11.2 Å apart. There, at one mean-value k-point, away from Γ, VASP relaxed eleven defect structures with PBEsol, and then, with r²SCAN, the best at each charge that the defect held. A relaxation stops, often at its first step in the second functional, once it is predicted to gain under 4 meV more in the first or 8 meV in the second, and that gain is counted. One that runs out of steps may have up to 50 meV left. The size correction (after Kumagai and Oba) uses a static permittivity of 15.5 to 17.0 by axis.", "Only the nearest neighbours are listed, so longer bonds may be left out.", "The remaining notes are on the crystal's structure and ground state.", "The gap in r²SCAN is typically 20 to 30% too narrow, by our tests."], "caution": "Some of these results are doubtful; see the notes after them.", "values": {"host_band_gap_eV": 3.77, "stable_charges": [1, 0], "further_charges_may_be_stable": true, "transition_levels": [{"charges": "+1/0", "above_valence_band_eV": null, "below_conduction_band_eV": null}]}, "structure": {"cell": {"a": 3.74, "b": 5.302, "c": 11.236}, "sites": [["Mg", "2a", 0, 0, 0], ["Mg", "4i", 0, 0, 0.3254], ["Se", "2d", 0.5, 0, 0.5], ["S", "4j", 0.5, 0, 0.1665]], "relaxed_in": "r²SCAN", "starting_structure": "a calculated one from the Alexandria database"}, "ground_state": {"method": "r²SCAN", "program": "our DFT code", "energy_above_hull_meV_per_atom": 15, "magnetic_order": "none"}, "notes_on_the_results": {"notes": ["VASP then ran DD-RSH-CAM on three of the defect's structures and on the perfect cell, with the atoms held. Those are the states that were stable in r²SCAN or might become so, and the hybrid hasn't tested any other charge. The valence-band top is the perfect cell's highest level, moved by r²SCAN's step from its k-point to the true top, and the gap of 3.8 eV is DD-RSH-CAM's by our DFT code. DD-RSH-CAM's share of exact exchange falls from 100% at short range to 19% at long range, which is the inverse of the crystal's electronic permittivity, and is half way between at 0.4 Å.", "A carrier that is widely spread in r²SCAN isn't shown to be localised in the hybrid. In so small a cell its exchange with itself and the size correction then make its level too deep, so that isn't settled.", "A charge of −1 isn't counted, since its last carriers may belong to the host, and stay near the defect only in so small a cell. But it may be a real state of the defect.", "As the Fermi level rises through the gap, the defect's charge seems to go from +1 to 0, then −1. (+1/0) isn't settled, and came out 3.46 eV above the valence-band top and 0.31 eV below the conduction-band bottom. (0/−1) isn't settled, and came out 3.52 eV above the valence-band top and 0.25 eV below the conduction-band bottom.", "Counting from the valence-band top, the study from r²SCAN's energies, in HSE06's gap of 3.2 eV, has (+1/0) not settled; (0/−1) not settled. Not all of that study's levels are settled.", "At a charge of +1, it has 3 Mg at 2.13 to 2.19 Å, where Se had 6 Mg at 2.65 to 2.71 Å (of which 3 Mg are now 3.33 to 3.45 Å away), and lies 0.8 Å off the site. At a charge of 0, with one unpaired electron and 69% of the atoms' spin on three Mg, one F and three S, it has 3 Mg at 2.09 Å, where Se had 6 Mg at 2.65 to 2.71 Å (of which 3 Mg are now 3.31 to 3.45 Å away), and lies 1.0 Å off the site. At a charge of −1, it has 3 Mg at 2.04 Å, where Se had 6 Mg at 2.65 to 2.71 Å (of which 3 Mg are now 3.21 to 3.37 Å away), and lies 1.2 Å off the site.", "At a charge of 0 the structure wasn't relaxed in the hybrid, and may spread the electron too far in so polar a crystal, so its level may be deeper."]}, "run_times": {"this_property": ["Our DFT code, r²SCAN DFPT permittivity and Born charges with their ground state (6 atoms, 135 k-points, further k-points of its own for the field's response): 29 s on 4 vCPUs (AMD EPYC).", "Our DFT code, RPA@r²SCAN dielectric matrix at one q-point with its ground state (6 atoms, 9 k-points, 1,000 empty bands, 150 eV screening cutoff): 12 s on 16 vCPUs (AMD EPYC).", "Our DFT code, DD-RSH-CAM single point (6 atoms, 72 k-points): 19 s on 16 vCPUs (AMD EPYC).", "Our DFT code, DD-RSH-CAM's screened stand-in single point with band energies (6 atoms, 72 k-points, bands at 1 k-point): 22 s on 16 vCPUs (AMD EPYC).", "Our DFT code, r²SCAN single point (6 atoms, 72 k-points): 7 s on 4 vCPUs (AMD EPYC).", "Our DFT code, HSE06 single point with band energies (6 atoms, 72 k-points, bands at 1 k-point): 22 s on 16 vCPUs (AMD EPYC).", "Our DFT code, r²SCAN single point with band energies (6 atoms, 243 k-points, bands at 4 k-points): 10 s on 4 vCPUs (AMD EPYC).", "Our DFT code, r²SCAN DFPT Γ-point phonons, permittivity and Born charges with their ground state (6 atoms, 135 k-points, further k-points of its own for the field's response): 13 s on 16 vCPUs (AMD EPYC).", "pydefect, finite-size charge corrections, 15 runs: 2 to 3 s each on 4 vCPUs, summing to 34 s.", "Its runs, timed or not, include those on the perfect crystal, and the semilocal search for the defect's structures."]}}